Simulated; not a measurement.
{"formula": "CuGaSe2", "space_group": "I-42d", "property": "the elastic constants, and the bulk, shear and Young's moduli", "method": {"name": "small strains, starting from the crystal as relaxed in rev-vdW-DF2", "program": "VASP 6.6.1", "run_in": "rev-vdW-DF2", "as_run": ["VASP strained the relaxed crystal, in rev-vdW-DF2."], "in_general": "The cell is strained slightly along each independent direction, its atoms are relaxed, and the elastic constants are read from the stresses, in the ground state's own method and magnetic order. The moduli are Hill's means for a dense polycrystal at 0 K. They say how a perfect crystal gives at first, and nothing of when it yields or breaks. Our DFT code, VASP or ABINIT gives the forces and stresses, and our own scripts fit the constants to them. Outside our DFT code they also relax the atoms, and they correct VASP's stress for its cutoff."}, "notes": ["VASP strained the relaxed crystal, in rev-vdW-DF2."], "values": {"bulk_modulus_in_GPa": 63, "shear_modulus_in_GPa": 28, "Young's_modulus_in_GPa": 73}, "structure": {"cell": {"a": 5.645, "c": 11.199}, "sites": [["Cu", "4a", 0, 0, 0], ["Ga", "4b", 0, 0, 0.5], ["Se", "8d", 0.2434, 0.25, 0.125]], "relaxed_in": "rev-vdW-DF2", "starting_structure": "a measured one from the Crystallography Open Database"}, "notes_on_the_results": {"notes": ["Elastic constants in GPa (atoms relaxed under strains of about 2%, x along a and y in the plane of a and b): C₁₁ = 86.4, C₁₂ = 52.0, C₁₃ = 51.8, C₃₃ = 85.7, C₄₄ = 38.2, C₆₆ = 38.7.", "A polycrystal, by Hill's mean: bulk modulus 63.3 GPa, shear modulus 27.8 GPa, Young's modulus 72.7 GPa, Poisson's ratio 0.31."]}, "run_times": {"this_calculation": ["The learned potential PET-OMat, finite-difference Hessian to precondition DFT's relaxation, 4 runs (8 atoms): 11 s each on 4 vCPUs (AMD EPYC), summing to 44 s.", "VASP, rev-vdW-DF2 relaxation in a fixed cell for the elastic constants, 4 runs (8 atoms, 12×12×12 k-mesh, 3 steps): 10 to 32 min each on 16 vCPUs, summing to 87 min.", "Together these used 23 vCPU-hours."]}}